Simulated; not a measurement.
{"formula": "Lu2Ti4O11", "space_group": "C2/c", "property": "large polarons", "method": {"name": "r²SCAN, by Fröhlich's model and Feynman's solution of it, from the band masses, the Born charges and the vibrations at Γ", "program": "dft", "known_error": "In our tests on six simple semiconductors and halides, the electrons' coupling lay within 20% of the value that follows from measurements in five (listed by Devreese, arXiv:cond-mat/0004497) and was half of it in CuCl (whose measured phonon we took from memory), and holes, edges of d or f bands and compounds of Pb, Bi or Po weren't tested."}, "notes": ["r²SCAN puts lutetium's filled 4f level too high, which may make the holes too heavy. In our tests on 66 wide-gap oxides of Lu, their conductivity mass in r²SCAN was typically 1.5 times that on HSE06's bands, and in 20 it was over twice that.", "Masses are in electron masses, at the polar phonons' energy from each band edge, and α is the Fröhlich coupling. The model leaves out short-range forces, which can trap a carrier whatever its α.", "Here k is in the reciprocal vectors of the cell that is given.", "The remaining notes are on the crystal's structure and ground state.", "In a wide-gap oxide of Ti, V, Nb, Ta, Mo or W, the gap in r²SCAN is typically 0 to 15% below the measured edge of absorption, by our tests."], "values": {"electron_frohlich_coupling": null, "electron_polaron_binding_meV": null, "electron_polaron_mass_m_e": null, "hole_frohlich_coupling": 6.44, "hole_polaron_binding_meV": null, "hole_polaron_mass_m_e": null, "mean_longitudinal_polar_phonon_meV": 76}, "structure": {"cell": {"a": 13.235, "b": 4.991, "c": 12.79, "beta": 111.08}, "sites": [["Lu", "8f", 0.1883, -0.0021, 0.1156], ["Ti", "8f", 0.0319, 0.4815, 0.4031], ["Ti", "8f", 0.1118, 0.0161, 0.8236], ["O", "4e", 0, 0.6819, 0.25], ["O", "8f", 0.0427, 0.1607, 0.1681], ["O", "8f", 0.0763, 0.3504, 0.5551], ["O", "8f", 0.1275, 0.2024, 0.9545], ["O", "8f", 0.1641, 0.3103, 0.39], ["O", "8f", 0.2202, 0.1539, 0.7885]], "relaxed_in": "r²SCAN", "starting_structure": "a guess, made by putting other elements into another crystal's structure, and relaxing or resizing it with learned potentials"}, "ground_state": {"method": "r²SCAN", "program": "dft", "energy_above_hull_meV_per_atom": 5, "magnetic_order": "none"}, "notes_on_the_results": {"notes": ["ε∞ is 5.03 and ε₀ is 34.2, and 1/ε∞ − 1/ε₀, as a mean over directions, is 0.168. The longitudinal polar modes that screen most lie between 39 and 101 meV.", "Electrons, at the zone-boundary point k = (1, 0, 0): the conductivity mass is 3.4, and α uses ⟨√m⟩² = 4.6. Summed over the polar modes, α is 4.94, and with a mean phonon of 75 meV the length √(ħ/2mω) is 3.3 Å. The polaron is bound by 401 meV, and its mass is 26. With the band's anisotropy, the coupling is taken to add to the polaron's mass as α = 6.18 would in a round band. By direction and band, the masses run from about 1.6 to 14 or more, so one mass stands for them only roughly. The polaron's mass is unsure, since at so strong a coupling it rises steeply with any error in α, and the carrier may trap itself. None of these numbers for the electrons counts as a value, since in r²SCAN another valley at a point near k = (0.03, 0.28, 0), or a flat stretch of the band, lies within 0.05 eV of their edge, and the model leaves that out.", "Holes, at a point near k = (0.58, 0.25, −0.65): the conductivity mass is 5.4, and α uses ⟨√m⟩² = 8.0. Summed over the polar modes, α is 6.44, and with a mean phonon of 77 meV the length √(ħ/2mω) is 2.5 Å. The polaron is bound by 561 meV, and its mass is 310. With the band's anisotropy, the coupling is taken to add to the polaron's mass as α = 8.85 would in a round band. By direction and band, the masses run from about 2.6 to 27 or more, so one mass stands for them only roughly. The polaron's binding and mass count as no value, since so strongly coupled a carrier may well trap itself and hop, which a large polaron's model doesn't describe. At the zone-boundary point k = (1, 0, 0) the valence bands are within 0.03 eV of this edge, which a parabola with that conductivity mass wouldn't be, so the holes' values are rough."]}, "run_times": {"this_property": ["r²SCAN DFPT Γ-point phonons, permittivity and Born charges with their ground state (34 atoms, 30 k-points, further k-points of its own for the field's response): 2.1 min on 16 vCPUs (AMD EPYC).", "r²SCAN single point with band energies, 6 runs (34 atoms, 30 k-points): from 10 s (bands at 15 k-points) to 59 s (bands at 196 k-points) on 16 vCPUs (AMD EPYC), summing to 3.1 min.", "r²SCAN single point with band energies (34 atoms, 30 k-points, bands at 1 k-point): 20 s on 4 vCPUs (AMD EPYC).", "Together these used 84 vCPU-minutes."]}}